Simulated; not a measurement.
{"material": "AlN with Y on 8.33% of the cation sites, with the dopants confined to every second basal plane, stress-free", "series": ["AlN with 4 Y on cation sites, in a cell of 48 formula units, stress-free: the dopants' arrangement changes", "AlN with 4 X on cation sites, in a cell of 48 formula units, with the dopants confined to every second basal plane, stress-free: the element X changes", "AlN with n Y on cation sites, in a cell of 48 formula units, with the dopants confined to every second basal plane, stress-free: the number n changes"], "method": "Plane-wave PAW DFT in our DFT code, with static nuclei, in a neutral periodic cell of 48 formula units, Al44Y4N48. Structures were searched with the learned potential PET-MAD, which also proposed the steps, and relaxed on r²SCAN+rVV10's forces at the k-point (¼, ¼, ¼). Values in r²SCAN, PBEsol and LDA are each relaxed again in that functional, on its own lattice, and HSE06's are single points on the r²SCAN+rVV10 structures. Energies, gaps and charges are taken on four k-points that include Γ, after a search for lower electronic states, which also tries spin in the main method, and in the others if the gap is narrow. A gap is between the last filled and the first empty level there, a defect's included. The smooth cutoff is centred at 570 eV, or 510 eV in HSE06. The cell's size and c/a are free, and it keeps its hexagonal or cubic shape. Coordinations are Hoppe's effective ones, with their weighted bond lengths. The layered structure is the wurtzite's own cell, relaxed with each column's mean buckling held at zero, so it needn't be a minimum. Rock salt and zinc blende have a quasi-random arrangement of their own. Two cells' levels are lined up by the mean electrostatic potential at their N atoms. There is no vibrational, surface or interface energy.", "known_errors": ["The checks against measurements give mean differences, for r²SCAN+rVV10 unless another method is named. Our marks were set beforehand. A value's is in brackets, and changes between compositions or stresses have to be within 50% of their size, with 80% going the right way.", "The lattice constant a, against AlScN and GaScN films: 0.8% off on 13 values (mark 1%); the changes are 31% off; 9 of 9 go the right way. This met our marks.", "The ratio c/a, against AlScN, AlBN, GaScN and ZnMgO films: 0.9% off on 20 values (mark 1.5%); the changes are 33% off; 12 of 12 go the right way. This met our marks.", "The HSE06 gap, against AlScN, AlBN, AlYN and ZnMgO films: 12% off on 13 values (mark 10%); the changes are 39% off; 7 of 8 go the right way. This missed our marks.", "The dopant's share past which rock salt is lower than wurtzite, against where it first appears in films: 33% off on 4 values (mark 25%). This missed our marks. It's 49% against 35 to 40% in AlScN, 37% against 58% in ZnMgO, and 19% against 30% in AlCrN.", "Other dopants weren't checked, nor the effects of vacancies or strain.", "VASP's r²SCAN+rVV10 differs by 1% on 7 energies (of 339 meV per formula unit on average).", "In undoped crystals, on 33 energies (of 350 meV per formula unit on average), the differences from the RPA are 3% for r²SCAN+rVV10, 5% for r²SCAN, 9% for PBEsol, 6% for LDA and 4% for HSE06.", "A doped cell's stress-free phases are searched twice, the second time harder. So a lower form may remain.", "Another quasi-random arrangement of the dopants changed 36 energies between phases by 5% on average, and 27 meV per formula unit at most."], "energy_over_the_wurtzite_phase_meV_per_formula_unit": {"layered hexagonal (held flat)": {"r²SCAN+rVV10": 254.0, "r²SCAN": 263.2, "PBEsol": 210.0, "LDA": 210.7, "HSE06": 247.4, "methods_agree_on_the_sign": "yes"}, "rock salt": {"r²SCAN+rVV10": 342.9, "r²SCAN": 384.5, "PBEsol": 242.3, "LDA": 232.9, "HSE06": 334.1, "methods_agree_on_the_sign": "yes"}, "zinc blende": {"r²SCAN+rVV10": 67.0, "r²SCAN": 67.3, "PBEsol": 62.2, "LDA": 63.3, "HSE06": 71.5, "methods_agree_on_the_sign": "yes"}}, "lowest_of_these": {"r²SCAN+rVV10": "wurtzite", "r²SCAN": "wurtzite", "PBEsol": "wurtzite", "LDA": "wurtzite", "HSE06": "wurtzite"}, "changes": {"from": "AlN with Y on 8.33% of the cation sites, stress-free", "the wurtzite phase's own energy, in meV per formula unit": {"r²SCAN+rVV10": -6.2, "r²SCAN": -6.2, "PBEsol": -5.4, "LDA": -5.8, "HSE06": -5.8, "methods_agree_on_the_sign": "yes"}, "the layered hexagonal (held flat) phase's energy over the wurtzite phase's, in meV per formula unit": {"r²SCAN+rVV10": 37.6, "r²SCAN": 37.3, "PBEsol": 34.0, "LDA": 36.4, "HSE06": 35.6, "methods_agree_on_the_sign": "yes"}, "the rock salt phase's energy over the wurtzite phase's, in meV per formula unit": {"r²SCAN+rVV10": 6.1, "r²SCAN": 6.2, "PBEsol": 5.4, "LDA": 5.7, "HSE06": 5.8, "methods_agree_on_the_sign": "yes"}, "the zinc blende phase's energy over the wurtzite phase's, in meV per formula unit": {"r²SCAN+rVV10": 6.1, "r²SCAN": 6.2, "PBEsol": 5.4, "LDA": 5.7, "HSE06": 5.8, "methods_agree_on_the_sign": "yes"}, "the wurtzite phase's gap, in eV": {"r²SCAN+rVV10": -0.01, "r²SCAN": -0.01, "PBEsol": 0.02, "LDA": 0.0, "HSE06": 0.0, "methods_agree_on_the_sign": "too close to tell"}, "the wurtzite phase's last filled and first empty levels, in eV": {"HSE06": [-0.03, -0.04]}}, "phases": {"wurtzite": {"search": "PET-MAD relaxed 51 starts, of which 51 kept this phase, and r²SCAN+rVV10 refined 2.", "r²SCAN+rVV10": {"a_A": 3.164, "c_A": 5.027, "c_over_a": 1.589, "mean_u": 0.3839, "least_and_most_buckling_of_a_column_A": [0.21, 0.66], "volume_per_cation_site_A3": 21.8, "by_element": {"Al": {"coordination": 4.0, "bond_A": 1.899, "bader_charge_e": 2.5}, "Y": {"coordination": 4.1, "bond_A": 2.195, "bader_charge_e": 1.97}, "N": {"coordination": 3.8, "bond_A": 1.906, "bader_charge_e": -2.45}}}, "r²SCAN": {"a_A": 3.168, "c_A": 5.035}, "PBEsol": {"a_A": 3.172, "c_A": 5.032}, "LDA": {"a_A": 3.147, "c_A": 4.992}, "gap_eV": {"r²SCAN+rVV10": 4.17, "r²SCAN": 4.19, "PBEsol": 3.51, "LDA": 3.72, "HSE06": 4.96}}, "layered hexagonal (held flat)": {"r²SCAN+rVV10": {"a_A": 3.342, "c_A": 4.274, "c_over_a": 1.279, "mean_u": 0.5, "least_and_most_buckling_of_a_column_A": [0.0, 0.0], "volume_per_cation_site_A3": 20.67, "by_element": {"Al": {"coordination": 4.4, "bond_A": 1.955, "bader_charge_e": 2.52}, "Y": {"coordination": 4.9, "bond_A": 2.177, "bader_charge_e": 1.96}, "N": {"coordination": 4.4, "bond_A": 1.965, "bader_charge_e": -2.47}}}, "r²SCAN": {"a_A": 3.345, "c_A": 4.281}, "PBEsol": {"a_A": 3.353, "c_A": 4.271}, "LDA": {"a_A": 3.327, "c_A": 4.231}, "gap_eV": {"r²SCAN+rVV10": 3.14, "r²SCAN": 3.18, "PBEsol": 2.5, "LDA": 2.66, "HSE06": 3.9}, "last_filled_and_first_empty_levels'_shifts_from_the_wurtzite_phase_eV": {"HSE06": [1.19, 0.13]}}, "rock salt": {"search": "PET-MAD relaxed 51 starts, of which 51 kept this phase, and r²SCAN+rVV10 refined 2.", "r²SCAN+rVV10": {"a_A": 4.132, "volume_per_cation_site_A3": 17.64, "by_element": {"Al": {"coordination": 5.8, "bond_A": 2.04, "bader_charge_e": 2.53}, "Y": {"coordination": 6.0, "bond_A": 2.232, "bader_charge_e": 1.97}, "N": {"coordination": 5.7, "bond_A": 2.05, "bader_charge_e": -2.48}}}, "r²SCAN": {"a_A": 4.137}, "PBEsol": {"a_A": 4.139}, "LDA": {"a_A": 4.105}, "gap_eV": {"r²SCAN+rVV10": 3.41, "r²SCAN": 3.44, "PBEsol": 2.84, "LDA": 2.81, "HSE06": 4.13}, "last_filled_and_first_empty_levels'_shifts_from_the_wurtzite_phase_eV": {"HSE06": [0.76, -0.07]}}, "zinc blende": {"search": "PET-MAD relaxed 51 starts, of which 51 kept this phase, and r²SCAN+rVV10 refined 2.", "r²SCAN+rVV10": {"a_A": 4.438, "volume_per_cation_site_A3": 21.85, "by_element": {"Al": {"coordination": 4.0, "bond_A": 1.901, "bader_charge_e": 2.49}, "Y": {"coordination": 4.0, "bond_A": 2.187, "bader_charge_e": 1.95}, "N": {"coordination": 3.8, "bond_A": 1.908, "bader_charge_e": -2.44}}}, "r²SCAN": {"a_A": 4.443}, "PBEsol": {"a_A": 4.446}, "LDA": {"a_A": 4.411}, "gap_eV": {"r²SCAN+rVV10": 3.52, "r²SCAN": 3.56, "PBEsol": 2.9, "LDA": 2.93, "HSE06": 4.22}, "last_filled_and_first_empty_levels'_shifts_from_the_wurtzite_phase_eV": {"HSE06": [-0.11, -0.85]}}}, "r²SCAN+rVV10_structure_of_the_wurtzite_phase": {"cell_A": [[9.493, 0.0, 0.0], [0.0, 10.961, 0.0], [0.0, 0.0, 10.055]], "fractional_positions": {"Al": "0.9993 0.9952 0.9984; 0.1630 0.2555 0.9988; 0.9986 0.1648 0.2481; 0.1580 0.4141 0.2452; 0.9919 0.9985 0.5015; 0.1562 0.2538 0.4992; 0.9994 0.1663 0.7492; 0.1639 0.4173 0.7563; 0.9979 0.5004 0.0005; 0.1610 0.7438 0.9997; 0.9987 0.6646 0.2504; 0.1569 0.9119 0.2539; 0.9920 0.4980 0.4999; 0.1588 0.7490 0.4999; 0.9996 0.6644 0.7498; 0.1613 0.9132 0.7523; 0.5016 0.2640 0.9983; 0.3334 0.1768 0.2538; 0.5082 0.4157 0.2447; 0.5081 0.2557 0.4995; 0.3333 0.1765 0.7503; 0.5014 0.4193 0.7570; 0.3307 0.5006 0.0027; 0.5029 0.7394 0.0006; 0.3327 0.6729 0.2463; 0.5079 0.9117 0.2617; 0.5066 0.7473 0.5010; 0.3325 0.6664 0.7566; 0.5015 0.9102 0.7479; 0.8348 0.2568 0.9988; 0.6672 0.1674 0.2566; 0.8333 0.4162 0.2506; 0.6747 0.9989 0.5046; 0.8351 0.2499 0.4990; 0.6672 0.1750 0.7443; 0.8345 0.4164 0.7497; 0.6719 0.5011 0.9994; 0.8380 0.7442 0.9991; 0.6687 0.6648 0.2500; 0.8343 0.9144 0.2572; 0.6745 0.4980 0.5001; 0.8332 0.7468 0.4995; 0.6682 0.6646 0.7504; 0.8390 0.9117 0.7457", "Y": "0.3309 0.0027 0.9988; 0.3298 0.0025 0.4907; 0.3325 0.4974 0.4896; 0.6751 0.0040 0.9924", "N": "0.9968 0.9991 0.1885; 0.1640 0.2478 0.1872; 0.9977 0.1619 0.4392; 0.1378 0.4087 0.4300; 0.0007 0.0010 0.6896; 0.1631 0.2525 0.6901; 0.9985 0.1646 0.9408; 0.1621 0.4195 0.9462; 0.9962 0.5005 0.1886; 0.1632 0.7487 0.1886; 0.9972 0.6617 0.4406; 0.1372 0.9058 0.4374; 0.0000 0.4994 0.6905; 0.1665 0.7477 0.6908; 0.9997 0.6605 0.9394; 0.1486 0.9030 0.9374; 0.3333 0.0001 0.2300; 0.5027 0.2488 0.1879; 0.3328 0.1994 0.4388; 0.5279 0.4102 0.4294; 0.3320 0.0028 0.7188; 0.5001 0.2556 0.6878; 0.3342 0.1956 0.9352; 0.5015 0.4273 0.9468; 0.3324 0.4993 0.2004; 0.5033 0.7490 0.1903; 0.3325 0.6918 0.4331; 0.5251 0.9066 0.4471; 0.3320 0.4993 0.7112; 0.4999 0.7439 0.6900; 0.3306 0.6651 0.9472; 0.5029 0.8927 0.9304; 0.6687 0.0004 0.2118; 0.8326 0.2496 0.1908; 0.6688 0.1645 0.4469; 0.8332 0.4140 0.4403; 0.6695 0.0017 0.6994; 0.8367 0.2515 0.6881; 0.6661 0.1954 0.9296; 0.8366 0.4191 0.9393; 0.6711 0.5008 0.1878; 0.8338 0.7500 0.1916; 0.6694 0.6619 0.4404; 0.8333 0.9128 0.4464; 0.6677 0.4988 0.6916; 0.8336 0.7463 0.6885; 0.6714 0.6635 0.9405; 0.8540 0.9012 0.9306"}}, "run_times": ["one phase's search with PET-MAD, and its r²SCAN+rVV10 relaxations in our DFT code, 4 runs (96 atoms): 137 to 180 s each on 8 vCPUs (AMD EPYC).", "one phase's search with PET-MAD, and its r²SCAN+rVV10 relaxations in our DFT code, 2 runs (96 atoms): 132 to 151 s each on 4 vCPUs (AMD EPYC).", "one route's r²SCAN+rVV10 relaxations and elastic bands in our DFT code, with starts and steps from PET-MAD (96 atoms): 685 s on 8 vCPUs (AMD EPYC).", "r²SCAN+rVV10 single points in our DFT code, with a search for lower electronic states and Bader charges (96 atoms): 1,096 s on 8 vCPUs (Intel Xeon).", "the phases, bands and saddle relaxed again in r²SCAN, in our DFT code, with steps from PET-MAD (96 atoms): 355 s on 8 vCPUs (AMD EPYC).", "r²SCAN single points in our DFT code, with a search for lower electronic states (96 atoms): 427 s on 8 vCPUs (Intel Xeon).", "the phases, bands and saddle relaxed again in PBEsol, in our DFT code, with steps from PET-MAD (96 atoms): 486 s on 8 vCPUs (Intel Xeon).", "PBEsol single points in our DFT code, with a search for lower electronic states (96 atoms): 70 s on 8 vCPUs (Intel Xeon).", "the phases, bands and saddle relaxed again in LDA, in our DFT code, with steps from PET-MAD (96 atoms): 1,250 s on 8 vCPUs (Intel Xeon).", "LDA single points in our DFT code, with a search for lower electronic states (96 atoms): 52 s on 8 vCPUs (AMD EPYC).", "HSE06 single points in our DFT code, with a search for lower electronic states (96 atoms): 30 s on one H100."]}